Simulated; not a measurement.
{"formula": "C12H14N2", "space_group": "P2_1", "property": "Bader charges", "method": {"name": "r²SCAN+rVV10, with Bader's analysis of the density", "program": "our DFT code", "known_error": "In our tests on over 100 crystals, our DFT code's and VASP's mean charges of an element differed by 0.01 e in the median, and by about 0.3 e at most, in perchlorates, where our DFT code's match a calculation with all the electrons."}, "notes": ["Sites are numbered by element in the order of the structure's list, and are given only where an element's atoms differ by 0.05 e or more.", "A Bader charge is not an oxidation state: in a salt it's usually smaller, and in an alloy it also counts how the atoms share the space.", "Our own script averages the atoms' charges, and gives any maximum of the density on a bond between two like atoms of a non-metal or metalloid to those atoms.", "The remaining notes are on the crystal's structure and ground state.", "In a crystal of molecules, the gap in r²SCAN+rVV10 was typically 35 to 45% narrower than by G₀W₀ in our tests."], "values": {"mean_charges_e": {"C": 0.05, "H": 0.07, "N": -0.84}, "charges_of_unlike_sites_e": {"C1": -0.01, "C2": 0.49, "C3": -0.05, "C4": -0.05, "C5": -0.02, "C6": 0.44, "C7": -0.04, "C8": -0.02, "C9": 0.03, "C10": -0.05, "C11": -0.02, "C12": -0.05, "H1": 0.05, "H2": 0.04, "H3": 0.04, "H4": 0.52, "H5": 0.03, "H6": 0.02, "H7": 0.04, "H8": 0.06, "H9": 0.04, "H10": 0.04, "H11": 0.05, "H12": 0.04, "H13": 0.03, "H14": 0.05, "N1": -0.78, "N2": -0.9}, "mean_basin_volumes_Å3": {"C": 10.4, "H": 6.4, "N": 14.3}}, "structure": {"cell": {"a": 6.186, "b": 5.281, "c": 15.204, "beta": 98.57}, "sites": [["C", "2a", 0.0522, -0.0181, 0.2061], ["C", "2a", 0.0606, 0.6974, 0.8444], ["C", "2a", 0.1532, 0.1811, 0.5671], ["C", "2a", 0.1746, 0, 0.6341], ["C", "2a", 0.2545, 0.8199, 0.8301], ["C", "2a", 0.2888, 0.0059, 0.8953], ["C", "2a", 0.3333, 0.3245, 0.5523], ["C", "2a", 0.3759, 0.9589, 0.6874], ["C", "2a", 0.3972, 0.7651, 0.7612], ["C", "2a", 0.4449, 0.603, 0.3282], ["C", "2a", 0.4697, 0.1902, 0.9168], ["C", "2a", 0.4658, 0.7851, 0.3952], ["H", "2a", -0.0036, 0.211, 0.526], ["H", "2a", 0.0336, 0.8888, 0.6457], ["H", "2a", 0.0641, 0.3396, 0.7778], ["H", "2a", 0.0966, 0.098, 0.9965], ["H", "2a", 0.1656, 0.8907, 0.1676], ["H", "2a", 0.1462, 0.0447, 0.269], ["H", "2a", 0.288, 0.5726, 0.2869], ["H", "2a", 0.3185, 0.4655, 0.5001], ["H", "2a", 0.3256, 0.8971, 0.4068], ["H", "2a", 0.3575, 0.5775, 0.7324], ["H", "2a", 0.3742, 0.601, 0.0902], ["H", "2a", 0.449, 0.3557, 0.8732], ["H", "2a", 0.4318, 0.2581, 0.2073], ["H", "2a", 0.4786, 0.2563, 0.9852], ["N", "2a", 0.0192, 0.3007, 0.0866], ["N", "2a", 0.1227, 0.9878, 0.9429]], "relaxed_in": "r²SCAN+rVV10", "starting_structure": "a measured one from the Crystallography Open Database"}, "ground_state": {"method": "r²SCAN+rVV10", "program": "our DFT code", "energy_above_hull_meV_per_atom": 142, "magnetic_order": "none"}, "notes_on_the_results": {"notes": ["The remaining notes are on the crystal's structure and ground state.", "Its volume ends 6% smaller than in the measured structure from which it began. The calculation leaves out thermal and zero-point expansion."]}, "run_times": {"this_property": ["Our DFT code, r²SCAN+rVV10 single point with Bader charges (56 atoms, 80 k-points): 36 s on 16 vCPUs (AMD EPYC)."]}}